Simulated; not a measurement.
{"formula": "K2PdBr4", "space_group": "P4/mmm", "property": "electronic permittivity and Born charges", "method": {"name": "HSE06 perturbation theory, with the ions held, on the structure from r²SCAN+rVV10", "program": "dft", "known_error": "In our tests of HSE06 on 19 crystals without moments, the electronic permittivity was typically 2% from the measured one, and at worst 35% too low."}, "notes": ["The indices and the reflectance, at normal incidence, hold well below the gap and above the vibrations, and the polarisability is by Clausius and Mossotti's relation. A single permittivity is a mean over directions, and the single index and the reflectance follow from the mean electronic permittivity. The principal indices are listed lowest first, and the birefringence is their spread.", "Tensors have x along a and y in the plane of a and b, and a Born tensor is that of the atom at its site's listed position, with a row for each direction of the field.", "The structure's stability wasn't tested in HSE06.", "The remaining notes are on the crystal's structure and ground state.", "In our tests on compounds of Rh, Ir, Pd, Pt or Au with oxygen or a halogen, the gap in r²SCAN+rVV10 was typically 30 to 50% narrower than HSE06's, which may itself be too wide."], "caution": "Some of these results are doubtful; see the notes after them.", "structure": {"cell": {"a": 7.362, "c": 4.205}, "sites": [["K", "2e", 0, 0.5, 0.5], ["Pd", "1a", 0, 0, 0], ["Br", "4j", 0.2358, 0.2358, 0]], "relaxed_in": "r²SCAN+rVV10", "starting_structure": "a measured one from the Crystallography Open Database"}, "values": {"electronic_permittivity": 2.98, "refractive_index": 1.73, "principal_refractive_indices": [1.578, 1.795, 1.795], "birefringence": 0.216, "reflectance_below_the_gap": 0.071, "electronic_polarisability_Å3_per_formula_unit": 21.6, "electronic_permittivity_tensor": [[3.22, 0, 0], [0, 3.22, 0], [0, 0, 2.49]], "born_charges_e": [{"site": "K", "mean": 1.17, "tensor": [[0.64, 0, 0], [0, 1.61, 0], [0, 0, 1.26]]}, {"site": "Pd", "mean": 0.7, "tensor": [[1.06, 0, 0], [0, 1.06, 0], [0, 0, -0.01]]}, {"site": "Br", "mean": -0.76, "tensor": [[-0.83, -0.37, 0], [-0.37, -0.83, 0], [0, 0, -0.63]]}]}, "ground_state": {"method": "r²SCAN+rVV10", "program": "dft", "energy_above_hull_meV_per_atom": 0, "magnetic_order": "none"}, "notes_on_the_results": {"notes": ["Where the gap without exact exchange is narrow or closed, as it is here, HSE06's electronic permittivity can be far off."]}, "run_times": {"this_property": ["HSE06 single point (7 atoms, 45 k-points): 12 s on 16 vCPUs (AMD EPYC).", "HSE06 DFPT permittivity and Born charges with their ground state (7 atoms, 45 k-points, further k-points of its own for the field's response): 28 s on 32 vCPUs (AMD EPYC).", "Together these used 18 vCPU-minutes."]}}